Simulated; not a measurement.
{"formula": "Sn2(PO4)2(SO4)", "space_group": "Cc", "property": "orbital make-up of the electronic states", "method": {"name": "r²SCAN, with Löwdin's projections of the states", "program": "our DFT code", "known_error": "In our tests on 61 crystals, our DFT code and VASP agreed within 0.05 eV on a centre and 1 point on a share nine times in ten, but another choice of orbitals often changes a share by 10 to 60% of itself, and typically moves a centre by 0.1 eV, or by 0.3 for an early metal's d and 0.7 for a metal's p."}, "notes": ["Our DFT code projects the states on free atoms' orbitals, made orthogonal by Löwdin's method, and our own script averages over energy, so counts and shares are approximate.", "A shell's centre is the mean energy of the middle 80% of its filled states, over all its element's atoms, and its marks are the means around their 10% and 90% points. Its count includes its share of the bonds, so a formally empty shell has one too.", "What a shell has below the lowest energy that is counted, as in the 2s bands of N, O and F, is left out, so its count can be short.", "Energies are from the valence-band top, and states are counted down to −12 eV, or −17 for Sn 5s. A shell may have gaps between its marks, so its centre is a mean and needn't be a level. Weight in a distant band can pull a mark far out, and the centre too.", "The shares of the highest filled and the lowest empty state are means over any states that are degenerate with them. Those within 0.3 eV can differ, since a flatter band nearby can outweigh that state.", "The rest of the states lies in shells that aren't named, such as most elements' outer s, or in no orbital, as between the atoms.", "These states are calculated without spin–orbit coupling, which would split Sn 5p.", "The remaining notes are on the crystal's structure and ground state.", "The gap in r²SCAN is typically 20 to 30% too narrow, by our tests."], "caution": "The crystal's structure or ground state is in some doubt; see the notes after the results.", "values": {"filled_shells": {"Sn 5s": {"electrons_per_atom": 0.6, "centre_eV": -8.73, "lower_mark_eV": -10.8, "upper_mark_eV": -4.2}, "Sn 5p": {"electrons_per_atom": 0.9, "centre_eV": -6.14, "lower_mark_eV": -9.1, "upper_mark_eV": -2.3}, "P 3p": {"electrons_per_atom": 1.0, "centre_eV": -4.94, "lower_mark_eV": -7.0, "upper_mark_eV": -2.2}, "S 3p": {"electrons_per_atom": 1.2, "centre_eV": -6.95, "lower_mark_eV": -8.8, "upper_mark_eV": -4.0}, "O 2p": {"electrons_per_atom": 5.0, "centre_eV": -2.89, "lower_mark_eV": -7.4, "upper_mark_eV": -0.5}}, "shares_within_0.3_eV_of_the_valence_band_top_percent": {"O 2p": 98, "the rest": 1}, "shares_within_0.3_eV_of_the_conduction_band_bottom_percent": {"Sn 5s": 49, "O 2p": 14, "Sn 5p": 1, "P 3p": 1, "S 3p": 1, "the rest": 35}, "shares_of_the_highest_filled_state_percent": {"O 2p": 99, "the rest": 1}, "shares_of_the_lowest_empty_state_percent": {"Sn 5s": 50, "O 2p": 13, "the rest": 37}}, "structure": {"cell": {"a": 14.86, "b": 8.634, "c": 8.947, "beta": 124.51}, "sites": [["Sn", "4a", 0, 0.241, 0], ["Sn", "4a", 0.2233, 0.2502, 0.6277], ["P", "4a", 0.1124, 0.0288, 0.814], ["P", "4a", 0.2564, 0.4072, 0.3255], ["S", "4a", 0.4624, 0.0892, 0.7977], ["O", "4a", 0.0638, 0.1364, 0.8843], ["O", "4a", 0.0187, 0.073, 0.1674], ["O", "4a", 0.0682, 0.347, 0.4408], ["O", "4a", 0.145, 0.344, 0.1747], ["O", "4a", 0.2026, 0.073, 0.4658], ["O", "4a", 0.1619, 0.1215, 0.7336], ["O", "4a", 0.279, 0.3818, 0.5137], ["O", "4a", 0.2587, 0.4166, 0.8063], ["O", "4a", 0.3455, 0.3271, 0.3159], ["O", "4a", 0.3793, 0.1628, 0.8155], ["O", "4a", 0.4602, 0.0797, 0.3162], ["O", "4a", 0.4387, 0.1157, 0.6158]], "relaxed_in": "r²SCAN", "starting_structure": "a calculated one from the Materials Project"}, "ground_state": {"method": "r²SCAN", "program": "our DFT code", "energy_above_hull_meV_per_atom": 0, "magnetic_order": "none"}, "notes_on_the_results": {"notes": ["The remaining notes are on the crystal's structure and ground state.", "The crystal's relaxation moved far from the starting structure."]}, "run_times": {"this_property": ["Our DFT code, r²SCAN single point with density of states (34 atoms, 4×4×4 k-mesh, 9×9×9 k-mesh for the density of states): 3.4 min on 16 vCPUs (AMD EPYC)."]}}